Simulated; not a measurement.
{"formula": "Li4CrSbO6", "space_group": "C2", "property": "orbital make-up of the electronic states", "method": {"name": "r²SCAN+U (U = 1 eV on Cr), with Löwdin's projections of the states", "program": "our DFT code", "known_error": "In our tests on eleven compounds of Cr to Ni, VASP's U, which acts on other orbitals than our DFT code's, gave the d states 1 to 9 points more of the valence edge, in one made the lowest empty state another band's, and moved the d states' centre up by up to 0.4 eV and the anion's p down by up to 0.6 in the five where those were compared, while another choice of orbitals often changes a share by 10 to 60% of itself."}, "notes": ["Our DFT code projects the states on free atoms' orbitals, made orthogonal by Löwdin's method, and our own script averages over energy, so counts and shares are approximate.", "A shell's centre is the mean energy of the middle 80% of its filled states, over all its element's atoms, and its marks are the means around their 10% and 90% points. Its count includes its share of the bonds, so a formally empty shell has one too.", "What a shell has below the lowest energy that is counted, as in the 2s bands of N, O and F, is left out, so its count can be short.", "Energies are from the valence-band top, and states are counted down to −12 eV, or −17 for Sb 5s. A shell may have gaps between its marks, so its centre is a mean and needn't be a level. Weight in a distant band can pull a mark far out, and the centre too.", "The U lowers the filled states of the shell that it acts on and raises the empty ones, so these figures depend on its size.", "The shares of the highest filled and the lowest empty state are means over any states that are degenerate with them. Those within 0.3 eV can differ, since a flatter band nearby can outweigh that state.", "The rest of the states lies in shells that aren't named, such as most elements' outer s, or in no orbital, as between the atoms. At the lowest empty state it is so large that the named shells are a poor description. Most metals' empty p shells aren't projected on, so their neighbours' counts and shares take in part of that weight.", "These states are calculated without spin–orbit coupling, which would split Sb 5p.", "The remaining notes are on the crystal's structure and ground state.", "In our tests on oxides, the gap in r²SCAN with a U missed measured ones by 0.5 eV on average, and was about as often too wide as too narrow.", "r²SCAN+U can choose the wrong magnetic order, or give one to a crystal that really has none."], "values": {"filled_shells": {"Cr 3d": {"electrons_per_atom": 4.1, "centre_eV": -1.9, "lower_mark_eV": -5.1, "upper_mark_eV": -0.1}, "Sb 5s": {"electrons_per_atom": 0.7, "centre_eV": -8.3, "lower_mark_eV": -8.4, "upper_mark_eV": -6.1}, "Sb 5p": {"electrons_per_atom": 1.1, "centre_eV": -5.27, "lower_mark_eV": -5.8, "upper_mark_eV": -3.4}, "O 2p": {"electrons_per_atom": 5.2, "centre_eV": -2.98, "lower_mark_eV": -5.5, "upper_mark_eV": -1.5}}, "shares_within_0.3_eV_of_the_valence_band_top_percent": {"Cr 3d": 62, "O 2p": 34, "Sb 5p": 1, "Sb 5s": 1, "the rest": 3}, "shares_within_0.3_eV_of_the_conduction_band_bottom_percent": {"Cr 3d": 47, "O 2p": 22, "Sb 5s": 11, "Sb 5p": 1, "the rest": 19}, "shares_of_the_highest_filled_state_percent": {"Cr 3d": 58, "O 2p": 39, "the rest": 3}, "shares_of_the_lowest_empty_state_percent": {"O 2p": 23, "Sb 5s": 21, "Cr 3d": 16, "the rest": 41}}, "structure": {"cell": {"a": 5.131, "b": 8.875, "c": 5.121, "beta": 109.59}, "sites": [["Li", "2a", 0, 0, 0], ["Li", "2a", 0, 0.3186, 0], ["Li", "2a", 0, 0.6728, 0], ["Li", "2b", 0, 0.1613, 0.5], ["Cr", "2b", 0, 0.8293, 0.5], ["Sb", "2b", 0, 0.4952, 0.5], ["O", "4c", 0.2235, 0.661, 0.7329], ["O", "4c", 0.2455, 0.4857, 0.272], ["O", "4c", 0.2475, 0.8391, 0.2695]], "relaxed_in": "r²SCAN+U (U = 1 eV on Cr)", "starting_structure": "a calculated one from the Open Quantum Materials Database"}, "ground_state": {"method": "r²SCAN+U", "program": "our DFT code", "energy_above_hull_meV_per_atom": 0, "magnetic_order": "antiferromagnetic"}, "run_times": {"this_property": ["Our DFT code, r²SCAN+U single point with density of states (24 atoms, 75 k-points, 924-point k-mesh for the density of states, spin-polarised): 3.2 min on 16 vCPUs (Intel Xeon)."]}}